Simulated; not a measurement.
{"formula": "Cs6OS2", "space_group": "P2_1/c", "property": "orbital make-up of the electronic states", "method": {"name": "r²SCAN+rVV10, with Löwdin's projections of the states", "program": "our DFT code", "known_error": "In our tests on 61 crystals, our DFT code and VASP agreed within 0.05 eV on a centre and 1 point on a share nine times in ten, but another choice of orbitals often changes a share by 10 to 60% of itself, and typically moves a centre by 0.1 eV, or by 0.3 for an early metal's d and 0.7 for a metal's p."}, "notes": ["Our DFT code projects the states on free atoms' orbitals, made orthogonal by Löwdin's method, and our own script averages over energy, so counts and shares are approximate.", "A shell's centre is the mean energy of the middle 80% of its filled states, over all its element's atoms, and its marks are the means around their 10% and 90% points. Its count includes its share of the bonds, so a formally empty shell has one too.", "What a shell has below the lowest energy that is counted, as in the 2s bands of N, O and F, is left out, so its count can be short.", "Energies are from the valence-band top, and states are counted down to −12 eV, or −17 for Cs 5p. A shell may have gaps between its marks, so its centre is a mean and needn't be a level. Weight in a distant band can pull a mark far out, and the centre too.", "The shares of the highest filled and the lowest empty state are means over any states that are degenerate with them. Those within 0.3 eV can differ, since a flatter band nearby can outweigh that state.", "The empty d shell of Cs isn't projected on, so the other atoms' shares take in part of that weight.", "These states are calculated without spin–orbit coupling, which would split Cs 5p.", "The remaining notes are on the crystal's structure and ground state.", "The gap in r²SCAN+rVV10 is typically 20 to 30% too narrow, by our tests."], "caution": "Some of these results are doubtful; see the notes after them.", "structure": {"cell": {"a": 7.678, "b": 7.801, "c": 13.308, "beta": 125.03}, "sites": [["Cs", "4e", 0.1837, 0.0077, 0.2471], ["Cs", "4e", 0.2348, 0.7103, 0.032], ["Cs", "4e", 0.3256, 0.2031, 0.0364], ["O", "2a", 0, 0, 0], ["S", "4e", 0.2611, 0.0468, 0.7505]], "relaxed_in": "r²SCAN+rVV10", "starting_structure": "a calculated one from the Alexandria database"}, "values": {"filled_shells": {"Cs 5p": {"electrons_per_atom": 5.9, "centre_eV": -8.46, "lower_mark_eV": -9.2, "upper_mark_eV": -7.9}, "O 2p": {"electrons_per_atom": 5.4, "centre_eV": -0.45, "lower_mark_eV": -1.6, "upper_mark_eV": -0.2}, "S 3p": {"electrons_per_atom": 5.4, "centre_eV": -0.32, "lower_mark_eV": -0.6, "upper_mark_eV": -0.1}}, "shares_within_0.3_eV_of_the_valence_band_top_percent": {"S 3p": 79, "O 2p": 12, "the rest": 10}, "shares_within_0.3_eV_of_the_conduction_band_bottom_percent": {"O 2p": 2, "S 3p": 1, "the rest": 97}, "shares_of_the_highest_filled_state_percent": {"S 3p": 91, "O 2p": 3, "the rest": 6}, "shares_of_the_lowest_empty_state_percent": {"the rest": 100}}, "ground_state": {"method": "r²SCAN+rVV10", "program": "our DFT code", "energy_above_hull_meV_per_atom": 6, "magnetic_order": "none"}, "notes_on_the_results": {"notes": ["The highest energy at which Cs 5p holds most of the states is −7.80 eV, and the next band begins 7.05 eV above that.", "The rest of the states lies in shells that aren't named, such as most elements' outer s, or in no orbital, as between the atoms. At the conduction-band bottom it is so large that the named shells are a poor description. Most metals' empty p shells aren't projected on, so their neighbours' counts and shares take in part of that weight.", "The remaining notes are on the crystal's structure and ground state.", "The crystal's relaxation moved far from the starting structure."]}, "run_times": {"this_property": ["Our DFT code, r²SCAN+rVV10 single point with density of states (18 atoms, 48 k-points, 280-point k-mesh for the density of states): 72 s on 16 vCPUs (Intel Xeon)."]}}